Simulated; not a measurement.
{"material": "HfO2 with Sc on 6.25% of the cation sites and H on 3.12% of the anion sites, stress-free", "series": ["HfO2 with 2 Sc on cation sites and 2 X on anion sites, in a cell of 32 formula units, stress-free: the element X changes", "Fluorite oxides with 2 Sc on cation sites and 2 H on anion sites, in a cell of 32 formula units, stress-free: the host changes", "HfO2 with 2 X on cation sites and 2 H on anion sites, in a cell of 32 formula units, stress-free: the element X changes", "HfO2 with n Sc on cation sites and n H on anion sites, in a cell of 32 formula units, stress-free: the number n changes"], "method": "Plane-wave PAW DFT in our DFT code, with static nuclei, in a neutral periodic cell of 32 formula units, Hf30Sc2O62H2. Structures were searched with the learned potential PET-MAD, which also proposed the steps, and relaxed on r²SCAN+rVV10's forces at the k-point (¼, ¼, ¼). Values in r²SCAN, PBEsol and LDA are each relaxed again in that functional, on its own lattice, and HSE06's are single points on the r²SCAN+rVV10 structures. Energies, gaps and charges are taken on four k-points that include Γ, after a search for lower electronic states, which also tries spin in the main method, and in the others if the gap is narrow. A gap is between the last filled and the first empty level there, a defect's included. The smooth cutoff is centred at 570 eV, or 510 eV in HSE06. The cell's edges are free and its angles held, but for the monoclinic phase's own. The polar phase's long axis is a, its polar and spacer layers alternate along b, and its polar axis is c. Space groups are those of the pure oxides. Each phase was tested for a plateau by relaxing its atoms further, towards 0.001 eV/Å, and then its cell if they moved, and any fall of over 0.5 meV per formula unit was kept. The cations are in one fixed quasi-random arrangement. Coordinations are Hoppe's effective ones, with their weighted bond lengths. PET-MAD tried each compensating vacancy or guest anion on each site in turn, separately in each stress-free phase. The search for the tetragonal phase leans against forms in which Hf and Zr lose their eighth bond, and of two searches for a sevenfold phase, one that keeps it whole is preferred to one that half collapses. Two cells' levels are lined up by the mean electrostatic potential at their O atoms. There is no vibrational, surface or interface energy.", "known_errors": ["The checks against measurements give mean differences, for r²SCAN+rVV10 unless another method is named. Our marks were set beforehand. A value's is in brackets, and changes between compositions or stresses have to be within 50% of their size, with 80% going the right way.", "The polar phase's lattice constants, against measured ones of HfO2 with Ce, Y or Zr and of ZrO2: 0.6% off on 16 values (mark 1%). This met our marks.", "The HSE06 gap, against a film of Hf0.5Zr0.5O2: 6% too high on 1 value (mark 10%). This met our marks.", "The tetragonal phase's energy over the monoclinic's at 0 K, against the heats of that change in hot HfO2 and ZrO2: 28% too high on 2 values (mark 30%); the change is 98% off. This missed our marks.", "Whether the dopants with which one lab found a high remanent polarisation (Y, La, Sr, Ba, Nd, Sm and Er) favour polar over monoclinic HfO2, at 6.25%, more than those with a low one (Al, Ga, In, Mg, Co and Ni): 42 of 42 pairs go the right way. This met our marks. The order within either group wasn't tested.", "Which way HfO2's phases move with more Y, Sr, Ba, Mg or Ce, against experiment: 5 of 6 go the right way. This met our marks. The wrong one is Mg's.", "Other dopants weren't checked, nor the effects of vacancies or strain.", "VASP's r²SCAN+rVV10 differs by 6% on 23 energies (of 36 meV per formula unit on average).", "In undoped crystals, on 33 energies (of 47 meV per formula unit on average), the differences from the RPA are 6% for r²SCAN+rVV10, 33% for r²SCAN, 13% for PBEsol, 35% for LDA and 50% for HSE06.", "A doped cell's stress-free phases are searched twice, the second time harder. So a lower form may remain.", "Another quasi-random arrangement of the dopants changed 84 energies between phases by 24% on average, and 28 meV per formula unit at most."], "energy_over_the_polar_phase_meV_per_formula_unit": {"monoclinic (P2₁/c)": {"r²SCAN+rVV10": -49.4, "r²SCAN": -66.4, "PBEsol": -64.8, "LDA": -54.2, "HSE06": -74.6, "methods_agree_on_the_sign": "yes"}, "antipolar orthorhombic (Pbca)": {"r²SCAN+rVV10": -17.7, "r²SCAN": -14.2, "PBEsol": -14.8, "LDA": -16.7, "HSE06": -11.5, "methods_agree_on_the_sign": "yes"}, "tetragonal (P4₂/nmc)": {"r²SCAN+rVV10": 70.0, "r²SCAN": 70.8, "PBEsol": 64.9, "LDA": 58.1, "HSE06": 65.9, "methods_agree_on_the_sign": "yes"}, "non-polar orthorhombic (Pbcn)": {"r²SCAN+rVV10": 80.3, "r²SCAN": 36.3, "PBEsol": 77.3, "LDA": 137.0, "HSE06": 12.1, "methods_agree_on_the_sign": "yes"}}, "lowest_of_these": {"r²SCAN+rVV10": "monoclinic", "r²SCAN": "monoclinic", "PBEsol": "monoclinic", "LDA": "monoclinic", "HSE06": "monoclinic"}, "r²SCAN+rVV10_over_the_polar_phase_in_two_other_quasi_random_arrangements_searched_once_meV_per_formula_unit": [{"monoclinic": -49.9, "antipolar": -15.6, "tetragonal": 68.1, "Pbcn": 73.0}, {"monoclinic": -49.7, "antipolar": -16.3, "tetragonal": 74.0, "Pbcn": 78.5}], "changes": {"from": "HfO2, stress-free", "the monoclinic (P2₁/c) phase's energy over the polar phase's, in meV per formula unit": {"r²SCAN+rVV10": -5.2, "r²SCAN": -4.7, "PBEsol": -4.0, "LDA": -4.6, "HSE06": -5.3, "methods_agree_on_the_sign": "yes"}, "the antipolar orthorhombic (Pbca) phase's energy over the polar phase's, in meV per formula unit": {"r²SCAN+rVV10": 2.1, "r²SCAN": 1.8, "PBEsol": 1.9, "LDA": 1.9, "HSE06": 1.9, "methods_agree_on_the_sign": "too close to tell"}, "the tetragonal (P4₂/nmc) phase's energy over the polar phase's, in meV per formula unit": {"r²SCAN+rVV10": -11.3, "r²SCAN": -11.9, "PBEsol": -10.4, "LDA": -10.2, "HSE06": -11.3, "methods_agree_on_the_sign": "yes"}, "the non-polar orthorhombic (Pbcn) phase's energy over the polar phase's, in meV per formula unit": {"r²SCAN+rVV10": 14.4, "r²SCAN": 15.9, "PBEsol": 14.7, "LDA": 14.0, "HSE06": 16.2, "methods_agree_on_the_sign": "yes"}, "the polar phase's gap, in eV": {"r²SCAN+rVV10": -0.2, "r²SCAN": -0.19, "PBEsol": -0.15, "LDA": -0.15, "HSE06": -0.21, "methods_agree_on_the_sign": "yes"}, "the polar phase's last filled and first empty levels, in eV": {"HSE06": [0.04, -0.18]}}, "phases": {"polar orthorhombic (Pca2₁)": {"search": "PET-MAD relaxed 171 starts, of which 171 kept this phase, and r²SCAN+rVV10 refined 16.", "r²SCAN+rVV10": {"a_b_c_A": [5.222, 5.016, 5.047], "volume_per_cation_site_A3": 33.05, "by_element": {"Sc": {"coordination": 6.9, "bond_A": 2.151, "bader_charge_e": 2.11}, "Hf": {"coordination": 6.8, "bond_A": 2.129, "bader_charge_e": 2.73}, "O": {"coordination": 3.4, "bond_A": 2.128, "bader_charge_e": -1.37}, "H": {"coordination": 3.0, "bond_A": 2.175, "bader_charge_e": -0.66}}, "mean_anion_shifts_from_fluorite_A": {"tetragonal_along_a": 0.347, "polar_along_c": 0.281, "antipolar_along_c": 0.282}, "rms_shift_from_the_pure_phase_A": 0.05}, "r²SCAN": {"a_b_c_A": [5.237, 5.027, 5.063]}, "PBEsol": {"a_b_c_A": [5.218, 5.015, 5.045]}, "LDA": {"a_b_c_A": [5.172, 4.974, 5.0]}, "gap_eV": {"r²SCAN+rVV10": 4.78, "r²SCAN": 4.79, "PBEsol": 4.23, "LDA": 4.22, "HSE06": 5.93}, "lowest_sites_found": [{"what": "H", "bonded_sites": ["Hf", "Hf", "Sc"], "nearest_dopant_A": 2.0}, {"what": "H", "bonded_sites": ["Hf", "Hf", "Sc"], "nearest_dopant_A": 2.0}]}, "monoclinic (P2₁/c)": {"search": "PET-MAD relaxed 171 starts, of which 171 kept this phase, and r²SCAN+rVV10 refined 15.", "r²SCAN+rVV10": {"a_b_c_A": [5.266, 5.096, 5.168], "angles_deg": [90.0, 90.0, 99.5], "volume_per_cation_site_A3": 34.2, "by_element": {"Sc": {"coordination": 6.8, "bond_A": 2.143, "bader_charge_e": 2.11}, "Hf": {"coordination": 6.7, "bond_A": 2.123, "bader_charge_e": 2.72}, "O": {"coordination": 3.5, "bond_A": 2.124, "bader_charge_e": -1.36}, "H": {"coordination": 2.9, "bond_A": 2.125, "bader_charge_e": -0.63}}}, "r²SCAN": {"a_b_c_A": [5.292, 5.117, 5.168], "angles_deg": [90.0, 90.0, 99.6]}, "PBEsol": {"a_b_c_A": [5.27, 5.1, 5.163], "angles_deg": [90.0, 90.0, 99.8]}, "LDA": {"a_b_c_A": [5.219, 5.054, 5.126], "angles_deg": [90.0, 90.0, 99.8]}, "gap_eV": {"r²SCAN+rVV10": 4.65, "r²SCAN": 4.66, "PBEsol": 4.07, "LDA": 4.03, "HSE06": 5.8}, "last_filled_and_first_empty_levels'_shifts_from_the_polar_phase_eV": {"HSE06": [-0.03, -0.16]}, "lowest_sites_found": [{"what": "H", "bonded_sites": ["Hf", "Hf", "Sc"], "nearest_dopant_A": 2.0}, {"what": "H", "bonded_sites": ["Hf", "Hf", "Sc"], "nearest_dopant_A": 2.0}]}, "antipolar orthorhombic (Pbca)": {"search": "PET-MAD relaxed 171 starts, of which 171 kept this phase, and r²SCAN+rVV10 refined 15.", "r²SCAN+rVV10": {"a_b_c_A": [5.211, 4.989, 5.052], "volume_per_cation_site_A3": 32.83, "by_element": {"Sc": {"coordination": 7.0, "bond_A": 2.153, "bader_charge_e": 2.11}, "Hf": {"coordination": 6.9, "bond_A": 2.131, "bader_charge_e": 2.73}, "O": {"coordination": 3.5, "bond_A": 2.129, "bader_charge_e": -1.36}, "H": {"coordination": 3.0, "bond_A": 2.176, "bader_charge_e": -0.66}}}, "r²SCAN": {"a_b_c_A": [5.221, 5.003, 5.066]}, "PBEsol": {"a_b_c_A": [5.209, 4.988, 5.049]}, "LDA": {"a_b_c_A": [5.167, 4.946, 5.004]}, "gap_eV": {"r²SCAN+rVV10": 4.75, "r²SCAN": 4.75, "PBEsol": 4.15, "LDA": 4.12, "HSE06": 5.85}, "last_filled_and_first_empty_levels'_shifts_from_the_polar_phase_eV": {"HSE06": [-0.08, -0.16]}, "lowest_sites_found": [{"what": "H", "bonded_sites": ["Hf", "Hf", "Sc"], "nearest_dopant_A": 2.0}, {"what": "H", "bonded_sites": ["Hf", "Hf", "Sc"], "nearest_dopant_A": 2.0}]}, "tetragonal (P4₂/nmc)": {"search": "PET-MAD relaxed 219 starts, of which 177 kept this phase, and r²SCAN+rVV10 refined 18.", "r²SCAN+rVV10": {"a_b_c_A": [5.169, 5.045, 5.047], "volume_per_cation_site_A3": 32.9, "by_element": {"Sc": {"coordination": 6.2, "bond_A": 2.109, "bader_charge_e": 2.1}, "Hf": {"coordination": 6.6, "bond_A": 2.133, "bader_charge_e": 2.73}, "O": {"coordination": 3.3, "bond_A": 2.134, "bader_charge_e": -1.37}, "H": {"coordination": 2.1, "bond_A": 2.038, "bader_charge_e": -0.63}}, "rms_shift_from_the_pure_phase_A": 0.13, "share_of_Hf_and_Zr_with_eight_bonds_of_those_that_vacancies_allow": 1}, "r²SCAN": {"a_b_c_A": [5.193, 5.058, 5.062]}, "PBEsol": {"a_b_c_A": [5.159, 5.043, 5.044]}, "LDA": {"a_b_c_A": [5.09, 4.999, 4.999]}, "gap_eV": {"r²SCAN+rVV10": 4.94, "r²SCAN": 4.99, "PBEsol": 4.28, "LDA": 4.12, "HSE06": 6.01}, "last_filled_and_first_empty_levels'_shifts_from_the_polar_phase_eV": {"HSE06": [0.14, 0.23]}, "lowest_sites_found": [{"what": "H", "bonded_sites": ["Hf", "Hf", "Hf", "Sc"], "nearest_dopant_A": 2.1}, {"what": "H", "bonded_sites": ["Hf", "Hf", "Hf", "Sc"], "nearest_dopant_A": 2.1}]}, "non-polar orthorhombic (Pbcn)": {"search": "PET-MAD relaxed 171 starts, of which 171 kept this phase, and r²SCAN+rVV10 refined 16.", "r²SCAN+rVV10": {"a_b_c_A": [5.703, 4.902, 5.203], "volume_per_cation_site_A3": 36.37, "by_element": {"Sc": {"coordination": 5.8, "bond_A": 2.096, "bader_charge_e": 2.12}, "Hf": {"coordination": 5.8, "bond_A": 2.078, "bader_charge_e": 2.73}, "O": {"coordination": 2.9, "bond_A": 2.077, "bader_charge_e": -1.37}, "H": {"coordination": 2.9, "bond_A": 2.177, "bader_charge_e": -0.67}}}, "r²SCAN": {"a_b_c_A": [5.728, 4.907, 5.22]}, "PBEsol": {"a_b_c_A": [5.703, 4.907, 5.198]}, "LDA": {"a_b_c_A": [5.628, 4.887, 5.143]}, "gap_eV": {"r²SCAN+rVV10": 5.22, "r²SCAN": 5.2, "PBEsol": 4.6, "LDA": 4.62, "HSE06": 6.34}, "last_filled_and_first_empty_levels'_shifts_from_the_polar_phase_eV": {"HSE06": [-0.35, 0.07]}, "lowest_sites_found": [{"what": "H", "bonded_sites": ["Hf", "Hf", "Sc"], "nearest_dopant_A": 2.0}, {"what": "H", "bonded_sites": ["Hf", "Hf", "Sc"], "nearest_dopant_A": 2.0}]}}, "r²SCAN+rVV10_structure_of_the_polar_phase": {"cell_A": [[10.444, 0.0, 0.0], [0.0, 10.031, 0.0], [0.0, 0.0, 10.095]], "fractional_positions": {"Sc": "0.0210 0.0162 0.0054; 0.2297 0.5170 0.2542", "Hf": "0.0161 0.0091 0.4988; 0.9848 0.2428 0.2488; 0.9838 0.2401 0.7505; 0.0187 0.5088 0.0032; 0.0181 0.5074 0.4979; 0.9852 0.7423 0.2493; 0.9852 0.7370 0.7443; 0.2323 0.0092 0.2504; 0.2309 0.0068 0.7508; 0.2643 0.2379 0.9936; 0.2654 0.2417 0.5005; 0.2333 0.5080 0.7498; 0.2646 0.7419 0.0004; 0.2668 0.7410 0.4987; 0.5170 0.0088 0.0011; 0.5164 0.0081 0.5007; 0.4888 0.2389 0.2529; 0.4843 0.2401 0.7496; 0.5128 0.5084 0.9997; 0.5148 0.5101 0.4985; 0.4816 0.7404 0.2495; 0.4827 0.7416 0.7497; 0.7370 0.0088 0.2485; 0.7354 0.0094 0.7498; 0.7687 0.2404 0.9992; 0.7670 0.2418 0.5003; 0.7335 0.5085 0.2506; 0.7329 0.5083 0.7510; 0.7609 0.7380 0.0020; 0.7660 0.7411 0.5001", "O": "0.1366 0.1487 0.1260; 0.1171 0.1465 0.3751; 0.1319 0.1439 0.6247; 0.1212 0.1501 0.8738; 0.0710 0.4095 0.1790; 0.1834 0.4101 0.4335; 0.0656 0.4109 0.6817; 0.1867 0.4129 0.9329; 0.1291 0.6513 0.1241; 0.1175 0.6471 0.3756; 0.1323 0.6455 0.6246; 0.1143 0.6453 0.8746; 0.0661 0.9134 0.1858; 0.1848 0.9123 0.4324; 0.0638 0.9100 0.6810; 0.1782 0.9080 0.9285; 0.3841 0.1140 0.1245; 0.3675 0.1065 0.3741; 0.3831 0.1049 0.6248; 0.3677 0.1020 0.8746; 0.4321 0.3405 0.4275; 0.3160 0.3383 0.6827; 0.4330 0.3378 0.9327; 0.3821 0.6058 0.1240; 0.3688 0.6073 0.3756; 0.3819 0.6043 0.6251; 0.3654 0.6059 0.8744; 0.3177 0.8430 0.1787; 0.4338 0.8408 0.4302; 0.3159 0.8390 0.6807; 0.4346 0.8403 0.9308; 0.6349 0.1453 0.1257; 0.6180 0.1447 0.3750; 0.6329 0.1456 0.6251; 0.6174 0.1441 0.8757; 0.5603 0.4109 0.1819; 0.6822 0.4100 0.4299; 0.5653 0.4107 0.6810; 0.6838 0.4116 0.9320; 0.6320 0.6441 0.1251; 0.6175 0.6463 0.3749; 0.6325 0.6447 0.6254; 0.6147 0.6448 0.8757; 0.5673 0.9109 0.1807; 0.6852 0.9111 0.4310; 0.5668 0.9106 0.6810; 0.6886 0.9104 0.9319; 0.8834 0.1086 0.1258; 0.8675 0.1051 0.3753; 0.8825 0.1047 0.6243; 0.8682 0.1051 0.8739; 0.8160 0.3415 0.1805; 0.9328 0.3398 0.4300; 0.8155 0.3394 0.6810; 0.9337 0.3422 0.9295; 0.8816 0.6052 0.1242; 0.8668 0.6050 0.3741; 0.8828 0.6031 0.6239; 0.8660 0.6141 0.8747; 0.8185 0.8407 0.1753; 0.9335 0.8388 0.4321; 0.8169 0.8379 0.6843", "H": "0.3176 0.3385 0.1773; 0.9328 0.8381 0.9272"}}, "run_times": ["one phase's search with PET-MAD, and its r²SCAN+rVV10 relaxations in our DFT code, 20 runs (96 atoms): 477 to 7,757 s each on 8 vCPUs (AMD EPYC, AMD EPYC 9755, Intel Xeon).", "tighter r²SCAN+rVV10 relaxations of the phases in our DFT code, 15 runs (96 atoms): 70 to 155 s each on 8 vCPUs (AMD EPYC 9755).", "r²SCAN+rVV10 single points in our DFT code, with a search for lower electronic states and Bader charges (96 atoms): 2,514 s on 8 vCPUs (AMD EPYC 9755).", "the phases, bands and saddle relaxed again in r²SCAN, in our DFT code, with steps from PET-MAD (96 atoms): 2,172 s on 8 vCPUs (AMD EPYC 9755).", "tighter r²SCAN relaxations of the phases in our DFT code (96 atoms): 446 s on 8 vCPUs (AMD EPYC 9755).", "r²SCAN single points in our DFT code, with a search for lower electronic states (96 atoms): 1,789 s on 8 vCPUs (AMD EPYC 9755).", "the phases, bands and saddle relaxed again in PBEsol, in our DFT code, with steps from PET-MAD (96 atoms): 1,354 s on 8 vCPUs (AMD EPYC 9755).", "tighter PBEsol relaxations of the phases in our DFT code (96 atoms): 324 s on 8 vCPUs (AMD EPYC 9755).", "PBEsol single points in our DFT code, with a search for lower electronic states (96 atoms): 286 s on 8 vCPUs (AMD EPYC 9755).", "the phases, bands and saddle relaxed again in LDA, in our DFT code, with steps from PET-MAD (96 atoms): 3,206 s on 8 vCPUs (AMD EPYC 9755).", "tighter LDA relaxations of the phases in our DFT code (96 atoms): 319 s on 8 vCPUs (AMD EPYC 9755).", "LDA single points in our DFT code, with a search for lower electronic states (96 atoms): 314 s on 8 vCPUs (AMD EPYC 9755).", "HSE06 single points in our DFT code, with a search for lower electronic states, 2 runs (96 atoms): 79 s each on one H100.", "r²SCAN+rVV10 single points in our DFT code, with a search for lower electronic states, 3 runs (96 atoms): 276 to 682 s each on 8 vCPUs (AMD EPYC 9755)."]}